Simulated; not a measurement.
{"formula": "Np4PuS10", "space_group": "I4/m", "property": "refractive index and optical absorption", "method": {"name": "r²SCAN by independent particles, moved to HSE06's gap, without excitons, local fields, phonons or spin–orbit coupling", "program": "dft", "known_error": "We have no test on magnets, and in our tests on 54 other crystals with direct gaps over 1.2 eV, it missed the refractive index measured below the gap by 3% on average."}, "notes": ["Spin–orbit coupling, which is left out, splits a partly filled f shell, and may change the gap and this spectrum markedly.", "The onsets share the error of HSE06's gap. We have no test on such magnets, and in our tests on four magnetic dioxides of actinides HSE06 missed the measured gap by 0.3 eV on average.", "Coordinates of k are in the reciprocal axes of the conventional cell.", "The remaining notes are on the crystal's structure and ground state.", "A partly filled 5f shell has several states in r²SCAN, and a calculation can end in one that is up to 0.1 eV per atom above the lowest, with another gap and another ranking of the magnetic orders.", "The ground state's moments on neptunium and plutonium are the spins alone, without the orbital moments that spin–orbit coupling brings. The real moments on neptunium and plutonium, and their order, may be quite different, or they may vanish.", "r²SCAN puts the filled 5f levels of neptunium and plutonium too high and the empty ones too low, so the real gap may be much wider than r²SCAN's.", "r²SCAN can choose the wrong magnetic order, or give one to a crystal that really has none."], "caution": "Some of these results are doubtful; see the notes after them.", "structure": {"cell": {"a": 10.236, "c": 6.523}, "sites": [["Np", "8h", 0.2001, 0.3994, 0], ["Pu", "2a", 0, 0, 0], ["S", "4d", 0, 0.5, 0.25], ["S", "16i", 0.0999, 0.1995, 0.2512]], "relaxed_in": "r²SCAN", "starting_structure": "a calculated one from the Alexandria database"}, "values": {"refractive_index_at_long_wavelengths": 2.98, "electronic_permittivity": 8.89, "refractive_index_at_589_nm": 3.49, "refractive_index_at_589_nm_by_polarisation": {"across c": 3.53, "along c": 3.42}, "birefringence_at_long_wavelengths": 0.008, "birefringence_at_589_nm": 0.103, "abbe_number": null, "onset_of_direct_absorption_at_1_per_μm_eV": 1.77, "onset_above_band_gap_eV": 0.34, "onset_of_direct_absorption_at_10_per_μm_eV": 1.92, "direct_absorption_at_589_nm_per_μm": 11, "efficiency_of_an_ideal_solar_cell_0.5_μm_thick_by_direct_absorption_percent": 23.8}, "ground_state": {"method": "r²SCAN", "program": "dft", "energy_above_hull_meV_per_atom": 24, "magnetic_order": "ferromagnetic", "kind_of_order_is_decided_in_this_method": false}, "notes_on_the_results": {"notes": ["Every transition is moved up by 0.94 eV, which makes the least direct gap 1.42 eV, as in HSE06. That is also its band gap.", "The transition across r²SCAN's least direct gap, at the zone-boundary point k = (1, 0, 0), is forbidden or nearly so: its Kane energy 2|p|²/m is under 0.01 eV. The first transition at that point whose mean Kane energy is 1 eV or more lies 1.45 eV higher.", "Direct absorption that is under 1 per μm, but can still matter in a thick piece, begins at the least direct gap of 1.42 eV.", "The polarisations' onsets lie close together: their spread, from where one reaches 1 per μm to where all do, is 0.01 eV.", "Up to 8 eV, the mean ε₂, smoothed by 0.1 eV, has peaks of 6.5 at 2.5 eV, 6.7 at 3.7 eV and 11 at 4.7 eV.", "Light of 589 nm lies above the direct gap, so the index there is the real part of a complex one, which we haven't tested and which can change fast with the wavelength. The mean index doesn't rise from 656 nm to 486, where it is 3.62 and 3.17, so it has no Abbe number.", "Sunlight (AM1.5G) offers 31.9 mA/cm² above the band gap of 1.42 eV, of which a film 500 nm thick on a mirror, with no reflection at its front, absorbs 23.1. With only the radiative loss of a perfect absorber with that gap, a film's efficiency would be 23.8%. That is as uncertain as the absorption near the edge.", "The shift exceeds the gap that it corrects, so the strength of the absorption near the edge is uncertain. Where that absorption is strong, the index is uncertain too, even at long wavelengths. In a magnet one shift for all transitions is crude, and those within an ion's own shell, which colour many such crystals, are missing. With Np and Pu, spin–orbit coupling could lower the edge by anything from almost nothing to about 1.2 eV, and no value from this spectrum is corrected for that. If p, d or f levels of Np and Pu form a band edge, spin–orbit coupling mixes them, which can brighten a weak or forbidden transition, though not one that parity forbids. r²SCAN misplaces the f levels of Np and Pu, so the transitions from or to them are unreliable.", "The remaining notes are on the crystal's structure and ground state.", "The magnetic order is undecided, since the lowest states are too close to rank with confidence.", "The gap depends on the order: in r²SCAN and on the same k-points, another state, with opposed spins and no net moment, has a gap that is 0.34 eV wider."]}, "run_times": {"this_property": ["HSE06 single point with band energies, 2 runs (15 atoms, 24 k-points, bands at 1 k-point, spin-polarised): 5.0 to 5.8 min each on 16 vCPUs.", "PBEsol+U single point, 2 runs (15 atoms, 3×3×3 k-mesh, spin-polarised): 51 to 73 s each on 4 vCPUs (Intel Xeon).", "PBEsol+U single point (15 atoms, 3×3×3 k-mesh, spin-polarised): 97 s on 16 vCPUs (Intel Xeon).", "PBEsol+U search for the lowest filling of the orbitals (15 atoms, 3×3×3 k-mesh, spin-polarised, light settings): 8.2 min on 4 vCPUs (Intel Xeon).", "r²SCAN single point with independent-particle optics, 2 runs (15 atoms, 192 k-points, spin-polarised): 1.7 min (1 k-point for the optics, 79 empty bands) and 12 min (124 empty bands, k·p interpolation between the k-points) on 16 vCPUs (Intel Xeon).", "Together these used 7.6 vCPU-hours."]}}